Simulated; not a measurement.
{"formula": "C2H6TeI2", "space_group": "C2/c", "property": "relaxed structure and formation energy", "method": {"name": "r²SCAN+rVV10", "program": "dft", "known_error": "On molecular and organic crystals with hydrogen in our tests, none with a Hubbard U, it put 14 formation energies 0.1 eV per atom below their measured enthalpies, and made volumes 5% too small, on average. Its competing phases and elements may have used any of our builds. Put on one zero, their energies agreed within 0.13 meV per atom in nine of ten, but about one magnetic run in fifty ended in another state."}, "notes": ["The values with spin–orbit coupling rest on a further run, with no atom moved. All the others leave it out.", "The hull is built from a list of measured and predicted phases of these elements, in the same method. Most of those were relaxed by a learned potential and then loosely by DFT, which in a few left the potential's cell as it was.", "The formation energy leaves out zero-point energy, which matters with so much hydrogen.", "The cohesive energy is relative to free atoms, and not to free molecules.", "An organic compound can lie far above the hull and still keep, since its bonds change only over high barriers.", "A label such as H1 counts that element's sites, in the structure's order.", "Our list of phases has no other structure of this formula, so none was compared.", "With spin–orbit coupling a gap in r²SCAN+rVV10 is usually too narrow, so it needn't be nearer the real one than the gap without."], "caution": "Some of these results are doubtful; see the notes after them.", "structure": {"cell": {"a": 7.226, "b": 15.321, "c": 7.258, "beta": 96.48}, "sites": [["C", "8f", 0.1607, 0.1774, 0.1183], ["H", "8f", 0.0749, 0.2007, -0.0044], ["H", "8f", 0.1971, 0.2295, 0.2175], ["H", "8f", 0.2161, 0.3569, 0.9176], ["Te", "4e", 0, 0.0841, 0.25], ["I", "8f", 0.2069, 0.4094, 0.4345]], "relaxed_in": "r²SCAN+rVV10", "before_relaxation": {"source": "a measured one from the Crystallography Open Database", "space_group": "C2/c", "cell": {"a": 7.02, "b": 15.223, "c": 7.574, "beta": 98}, "sites": [["C", "8f", 0.1676, 0.1767, 0.1266], ["H", "8f", 0.0841, 0.2091, 0.0345], ["H", "8f", 0.2288, 0.2179, 0.2165], ["H", "8f", 0.2332, 0.3544, 0.9279], ["Te", "4e", 0, 0.0842, 0.25], ["I", "8f", 0.2106, 0.409, 0.4343]]}}, "values": {"formation_energy_eV_per_atom": -0.149, "energy_above_hull_meV_per_atom": 57, "cohesive_energy_eV_per_atom": 3.32, "band_gap_eV": 1.85, "gap_is_direct": false, "least_direct_gap_eV": 1.86, "density_g_per_cm3": 3.42, "volume_Å3_per_atom": 18.15, "magnetic_order": "none", "formation_energy_with_spin_orbit_eV_per_atom": -0.144, "band_gap_with_spin_orbit_eV": 1.72, "least_direct_gap_with_spin_orbit_eV": 1.74, "dimensions_of_bonding": 0, "is_polar": false, "nearest_neighbours_Å": {"C–H": 1.09, "C–Te": 2.13, "Te–I": 2.94}, "neighbours": {"C": "3 H at 1.09 Å and 1 Te at 2.13 Å", "H1": "1 C at 1.09 Å", "H2": "1 C at 1.09 Å", "H3": "1 C at 1.09 Å", "Te": "2 C at 2.13 Å (96° apart) and 2 I at 2.94 Å", "I": "1 Te at 2.94 Å"}, "lowest_mixture_of_other_formulas": [{"formula": "CH4", "space_group": "I-43m", "share_of_atoms": 0.682, "formation_energy_eV_per_atom": -0.258, "structure_is_from": "the Materials Project"}, {"formula": "TeI4", "space_group": "Pnma", "share_of_atoms": 0.151, "formation_energy_eV_per_atom": -0.13, "structure_is_from": "the Materials Project"}, {"formula": "TeI", "space_group": "C2/m", "share_of_atoms": 0.121, "formation_energy_eV_per_atom": -0.09, "structure_is_from": "the Materials Project"}, {"formula": "C", "share_of_atoms": 0.045}], "energy_above_that_mixture_meV_per_atom": 57}, "measured": ["Measured at 120 K: a = 7.020 Å, b = 15.223 Å, c = 7.574 Å and β = 98.00° (Gurnani et al., Dalton Transactions, 2008; COD 7004673). The relaxed volume is 0.4% smaller. In the measured cell, the relaxed fractional coordinates put every atom but H within 0.08 Å of its measured place, and every H within 0.32 Å. A measured place of H is often rough, above all where it was found with X-rays, which hardly see H and put it too near the atom that it is bonded to.", "Measured: volume 18.22 Å³/atom (120 K, diffraction)."], "notes_on_the_results": {"notes": ["DFT reaches this structure both by itself and after a learned potential has taken the relaxation's first steps. No distortion of lower symmetry was looked for, except any that an order of spins or orbitals brings, so the crystal may be unstable against one.", "The strongest bonds, judged by their lengths, form separate C₂H₆TeI₂ groups, and the shortest contact between those is H–H at 2.61 Å. Between atoms other than H it is C–C at 3.17 Å.", "The formation energy is relative to graphite, H₂ molecules, trigonal Te and solid I₂.", "No moments survive from a start with parallel spins.", "The band gap is indirect, from the zone-boundary point k = (0.5, 0.5, 0) to a point near k = (0.25, 0.9, 0.26). The least direct gap lies at a point near k = (0.33, 1, 0.17). Here k is in the reciprocal axes of the conventional cell.", "In our tests on crystals of molecules, so narrow a gap in r²SCAN+rVV10 was typically 25 to 40% narrower than HSE06's, which may itself be too narrow."]}, "run_times": {"relaxation_and_ground_state": ["The learned potential PET-MAD, first guess at the structure, which DFT may not use (22 atoms): 15 s on 4 vCPUs (Intel Xeon).", "r²SCAN+rVV10 single point, 2 runs (22 atoms, spin-polarised): 5 s (3×3×3 k-mesh) and 11 s (30 k-points) on 16 vCPUs (AMD EPYC).", "r²SCAN+rVV10 single point (22 atoms, 3×3×3 k-mesh): 8 s on 4 vCPUs (AMD EPYC).", "r²SCAN+rVV10 relaxation, 5 runs (22 atoms): from 8 s (36 k-points, 2 steps) to 25 s (108 k-points, 8 steps) on 16 vCPUs, summing to 83 s.", "r²SCAN+rVV10 single point with band energies, 3 runs (22 atoms, 36 k-points): from 6 s (bands at 15 k-points) to 12 s (bands at 69 k-points) on 16 vCPUs (AMD EPYC), summing to 29 s.", "r²SCAN+rVV10+SOC single point with band energies, 2 runs (22 atoms, 3×3×3 k-mesh): 16 s (bands at 12 k-points) and 1.7 min (with a search for the band edges over many further k-points) on 16 vCPUs (AMD EPYC).", "Together these used 67 vCPU-minutes."]}}